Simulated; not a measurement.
{"formula": "Ca2FeIr3Ga4", "space_group": "P-4m2", "property": "orbital make-up of the electronic states", "method": {"name": "r²SCAN, with Löwdin's projections of the states", "program": "our DFT code", "known_error": "In our tests on 61 crystals, our DFT code and VASP agreed within 0.05 eV on a centre and 1 point on a share nine times in ten, but another choice of orbitals often changes a share by 10 to 60% of itself, and typically moves a centre by 0.1 eV, or by 0.3 for an early metal's d and 0.7 for a metal's p."}, "notes": ["Our DFT code projects the states on free atoms' orbitals, made orthogonal by Löwdin's method, and our own script averages over energy, so counts and shares are approximate.", "A shell's centre is the mean energy of the middle 80% of its filled states, over all its element's atoms, and its marks are the means around their 10% and 90% points. Its count includes its share of the bonds, so a formally empty shell has one too.", "Energies are from the Fermi level, and states are counted down to −12 eV, or −17 for Ga 4s and Ga 4p. A shell may have gaps between its marks, so its centre is a mean and needn't be a level. Weight in a distant band can pull a mark far out, and the centre too.", "Densities of states are of both spins, and are converged to about 5%, except beside narrow peaks and in dips. Those at the Fermi level are averaged over about 0.1 eV, so beside a steep edge they take in its tail.", "The rest of the states lies in shells that aren't named, such as most elements' outer s, or in no orbital, as between the atoms. Most metals' empty p shells aren't projected on, so their neighbours' counts and shares take in part of that weight.", "The empty d shell of Ca is projected on for the shares, and not for the counts.", "The d shell of Ca is wide enough to take in part of the neighbours' states, so its weight at the Fermi level can be too high.", "These states are calculated without spin–orbit coupling, which would split Ir 5d.", "The remaining notes are on the crystal's structure and ground state.", "r²SCAN puts the magnetic metals Cr, Fe and Co too low in energy beside many of their compounds, so one that has been made can seem unstable, most of all where that element is among its competing phases.", "r²SCAN can give a metal moments that are too large, or that the real one lacks, and can choose the wrong order."], "values": {"filled_shells": {"Fe 3d": {"electrons_per_atom": 6.6, "centre_eV": -2.75, "lower_mark_eV": -4.3, "upper_mark_eV": -0.6}, "Ir 5d": {"electrons_per_atom": 8.3, "centre_eV": -2.58, "lower_mark_eV": -4.5, "upper_mark_eV": -1.2}, "Ga 4s": {"electrons_per_atom": 1.3, "centre_eV": -6.93, "lower_mark_eV": -9.2, "upper_mark_eV": -2.5}, "Ga 4p": {"electrons_per_atom": 2.3, "centre_eV": -3.32, "lower_mark_eV": -6.7, "upper_mark_eV": -0.7}}, "states_at_the_fermi_level_per_eV_per_atom": 0.4, "mean_states_per_eV_per_atom_in_ranges_from_the_fermi_level": {"−1.5 to 0 eV": 0.54, "−0.3 to 0 eV": 0.43, "0 to 0.3 eV": 0.4, "0 to 1.5 eV": 0.52}, "shares_at_the_fermi_level_percent": {"Ga 4p": 31, "Ir 5d": 28, "Fe 3d": 17, "Ca 3d": 10, "Ga 4s": 5, "the rest": 9}, "states_at_the_fermi_level_per_eV_per_atom_of_its_element": {"Ca 3d": 0.2, "Fe 3d": 0.69, "Ir 5d": 0.37, "Ga 4s": 0.052, "Ga 4p": 0.3}}, "structure": {"cell": {"a": 4.032, "c": 10.986}, "sites": [["Ca", "2g", 0, 0.5, 0.2532], ["Fe", "1a", 0, 0, 0], ["Ir", "1b", 0.5, 0.5, 0], ["Ir", "2g", 0, 0.5, 0.6357], ["Ga", "1c", 0.5, 0.5, 0.5], ["Ga", "1d", 0, 0, 0.5], ["Ga", "2g", 0, 0.5, 0.863]], "relaxed_in": "r²SCAN", "starting_structure": "a calculated one from the Alexandria database"}, "ground_state": {"method": "r²SCAN", "program": "our DFT code", "energy_above_hull_meV_per_atom": 76, "magnetic_order": "ferromagnetic"}, "notes_on_the_results": {"notes": ["Within 1.5 eV of the Fermi level the density of states, per eV and atom and averaged over about 0.1 eV, is highest (0.80) at the lower end of that range. Within 1.5 eV of the Fermi level it is lowest (0.39) at +0.05 eV."]}, "run_times": {"this_property": ["Our DFT code, r²SCAN single point with density of states, 2 runs (10 atoms, 324 k-points, 1,536-point k-mesh for the density of states, spin-polarised): 91 to 93 s each on 16 vCPUs (AMD EPYC).", "Of these, the runs added for the analysis of the shells (methods run: r²SCAN) used 25 vCPU-minutes.", "Of these, the runs added for the analysis of the Fermi level (methods run: r²SCAN) used 24 vCPU-minutes.", "A calculation may also rest on runs that weren't added for it."]}}